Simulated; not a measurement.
{"material": "amorphous B₀.₇Ge₀.₃O₁.₆₅ on GaN", "family": "amorphous insulators on GaN and silicon carbide", "design": {"channel": "GaN", "host": "B", "guest": "Ge", "share": 0.3, "nitrogen": 0}, "what": "one cell of amorphous B₀.₇Ge₀.₃O₁.₆₅", "formula": "B32Ge14O76", "method": "Quenched from the melt with the learned potential PET-MAD, which also gave the vibrations, and relaxed with its cell in r²SCAN (our DFT code). The gap with vibrations is from one snapshot, so its difference from the gap at rest is noisy. A gap is at Γ. It passes over one filled level for every 20 anions, and up to as many empty ones that are spread over fewer than ten atoms. The optical permittivity is from r²SCAN in VASP.", "check_against_measurements": {"summary": "Barriers for holes were compared with 18 photoemission values from three groups, mostly of simple oxides on GaN. A change of insulator within one group's values was 0.63 eV off, against 1.03 eV for predicting no change, but among the metal oxides alone it was hardly better than predicting no change. Barriers for electrons failed the same check (1.6 eV off, no better than no change), and oxynitrides, the interface's own dipole and the other properties are unchecked.", "properties": {"barrier for holes": {"bar": "missed, with an error in a change of 0.63 eV, where 0.5 was allowed and predicting no change gives 1.03", "least_change_taken_as_resolved": "0.65 eV"}}, "failed": {"barrier for electrons": "an error in a change of 1.63 eV, against a bar of 0.50 and 1.60 for predicting no change"}}, "known_limit": "Against 12 measured cases on GaN and SiC, ten of this method's conduction edges were within about 0.8 eV, as often high as low. MgO's was about 3 eV too low, and that of an oxide of Al and Ti 1.5 eV too high. So a change in the barrier for electrons between insulators was no better than predicting none.", "caveats": ["By our own rule, a cell is partly crystallised if its cations' strongest Bragg peak is over half a perfect crystal's. Glassy ones have 0.15 to 0.4 of it, and some lie between.", "The hybrid's gaps of these glasses can miss those of real films by about 2 eV either way. Silica's is 9.9 eV against a measured 8.9 (Afanas'ev and Stesmans, 2000), and MgO's barriers on GaN are 2.3 eV for holes and 0.1 for electrons, against a measured 1.2 and 2.8 (Supardan and colleagues, 2019)."], "quench_ps": 14.1, "partly_crystallised": false, "density_g_cm3": 2.328, "optical_permittivity_zz": 2.086, "gap_ev": {"r2scan": 4.017, "hse06": 5.227, "dielectric_dependent_pbe0": 8.471, "dielectric_dependent_pbe0_with_vibrations": 8.091}, "cations": {"B": {"anions_around": 3.031, "median_bond_angstrom": 1.37}, "Ge": {"anions_around": 4.0, "median_bond_angstrom": 1.743}}, "largest_force_left_ev_angstrom": 0.067, "structure_from_learned_potential": {"lattice_angstrom": [[12.478, 0.0, 0.0], [0.0, 12.478, 0.0], [0.0, 0.0, 12.478]], "sites_fractional": [["O", 0.3759, 0.4865, 0.0438], ["O", 0.6577, 0.1813, 0.6028], ["O", 0.3148, 0.4169, 0.8717], ["O", 0.3521, 0.2377, 0.0445], ["B", 0.542, 0.2544, 0.271], ["O", 0.1983, 0.0868, 0.1067], ["B", 0.449, 0.2299, 0.0962], ["O", 0.9958, 0.1924, 0.611], ["B", 0.6489, 0.0726, 0.2774], ["O", 0.4987, 0.4522, 0.8516], ["O", 0.525, 0.6529, 0.0329], ["O", 0.0832, 0.3996, 0.3529], ["B", 0.7477, 0.85, 0.9317], ["O", 0.2725, 0.788, 0.2818], ["B", 0.0351, 0.4713, 0.4223], ["O", 0.1442, 0.71, 0.557], ["B", 0.8785, 0.5405, 0.0198], ["B", 0.9444, 0.8171, 0.953], ["B", 0.3823, 0.3016, 0.6352], ["B", 0.8803, 0.6243, 0.5821], ["Ge", 0.2042, 0.9945, 0.6867], ["O", 0.7541, 0.0538, 0.2569], ["Ge", 0.8568, 0.3286, 0.4475], ["B", 0.7185, 0.1168, 0.6686], ["O", 0.2342, 0.0585, 0.3354], ["B", 0.3341, 0.3226, 0.4361], ["Ge", 0.593, 0.7642, 0.0828], ["O", 0.0091, 0.7727, 0.032], ["B", 0.7408, 0.6885, 0.4679], ["O", 0.0635, 0.4124, 0.8926], ["O", 0.4046, 0.0036, 0.1871], ["B", 0.384, 0.1256, 0.742], ["O", 0.666, 0.6515, 0.5404], ["O", 0.6457, 0.3259, 0.7229], ["O", 0.4304, 0.8448, 0.371], ["O", 0.2893, 0.2308, 0.3993], ["Ge", 0.5088, 0.0913, 0.938], ["B", 0.6968, 0.4756, 0.0006], ["O", 0.7054, 0.7319, 0.3756], ["O", 0.1408, 0.897, 0.2009], ["O", 0.9714, 0.5158, 0.0755], ["O", 0.7701, 0.8645, 0.2528], ["Ge", 0.0376, 0.541, 0.948], ["B", 0.448, 0.9462, 0.1021], ["O", 0.7474, 0.9096, 0.8389], ["O", 0.5472, 0.3207, 0.3588], ["O", 0.2159, 0.8778, 0.6072], ["O", 0.805, 0.5808, 0.6497], ["O", 0.2044, 0.4188, 0.0206], ["O", 0.7112, 0.4578, 0.8935], ["O", 0.0911, 0.5571, 0.4594], ["B", 0.4056, 0.414, 0.8111], ["Ge", 0.1426, 0.7568, 0.9903], ["O", 0.0256, 0.0889, 0.2492], ["O", 0.1342, 0.2519, 0.9725], ["O", 0.4791, 0.5296, 0.2285], ["O", 0.98, 0.8559, 0.8605], ["O", 0.4096, 0.084, 0.3963], ["O", 0.1487, 0.6224, 0.9406], ["Ge", 0.9572, 0.0895, 0.3712], ["Ge", 0.1505, 0.0331, 0.2259], ["B", 0.6847, 0.9963, 0.8227], ["Ge", 0.1954, 0.4048, 0.2731], ["O", 0.6366, 0.0461, 0.9081], ["Ge", 0.4999, 0.5282, 0.0878], ["O", 0.6222, 0.5558, 0.697], ["B", 0.133, 0.3597, 0.9563], ["O", 0.8364, 0.8148, 0.9806], ["O", 0.2281, 0.7571, 0.103], ["O", 0.4002, 0.3786, 0.7089], ["O", 0.6055, 0.4444, 0.056], ["O", 0.4617, 0.273, 0.1974], ["O", 0.3297, 0.032, 0.7415], ["O", 0.5318, 0.1845, 0.042], ["O", 0.828, 0.1303, 0.6764], ["O", 0.9307, 0.4485, 0.4488], ["B", 0.8011, 0.9602, 0.2934], ["B", 0.149, 0.7927, 0.6343], ["B", 0.303, 0.444, 0.9774], ["B", 0.2141, 0.8156, 0.1936], ["O", 0.9028, 0.5781, 0.9171], ["O", 0.4419, 0.9835, 0.9996], ["O", 0.4496, 0.1532, 0.8269], ["B", 0.3094, 0.1244, 0.3779], ["Ge", 0.3603, 0.5488, 0.2968], ["O", 0.6699, 0.0365, 0.7217], ["B", 0.0869, 0.866, 0.8135], ["O", 0.6107, 0.3517, 0.5354], ["O", 0.2377, 0.5319, 0.2283], ["B", 0.8887, 0.2051, 0.6244], ["O", 0.6482, 0.8255, 0.9725], ["O", 0.6641, 0.7195, 0.1943], ["O", 0.7782, 0.5204, 0.0581], ["B", 0.6982, 0.5958, 0.6297], ["Ge", 0.6232, 0.4487, 0.7862], ["O", 0.8398, 0.2955, 0.5829], ["B", 0.0726, 0.631, 0.5423], ["O", 0.3792, 0.6612, 0.3758], ["O", 0.0425, 0.0633, 0.4779], ["Ge", 0.2181, 0.2211, 0.0811], ["O", 0.0934, 0.7865, 0.7252], ["O", 0.903, 0.2179, 0.3769], ["O", 0.166, 0.1084, 0.6116], ["O", 0.1759, 0.8445, 0.8916], ["B", 0.6315, 0.3396, 0.4281], ["O", 0.5901, 0.9887, 0.3175], ["O", 0.4942, 0.8513, 0.1323], ["O", 0.8799, 0.9713, 0.3678], ["B", 0.7156, 0.7732, 0.2756], ["O", 0.3719, 0.3435, 0.5328], ["O", 0.1878, 0.2883, 0.2016], ["B", 0.6417, 0.2885, 0.6198], ["B", 0.067, 0.1198, 0.5688], ["O", 0.1019, 0.9752, 0.7764], ["O", 0.377, 0.1953, 0.6553], ["O", 0.7322, 0.3541, 0.3878], ["Ge", 0.4512, 0.9733, 0.3185], ["O", 0.848, 0.6787, 0.4907], ["O", 0.6112, 0.1725, 0.2588], ["O", 0.9848, 0.6152, 0.6064], ["O", 0.3182, 0.412, 0.3629], ["B", 0.3594, 0.7665, 0.3414]]}, "structure_after_r2scan": {"lattice_angstrom": [[13.461, -0.581, -0.092], [-0.581, 12.207, -0.268], [-0.092, -0.268, 11.223]], "sites_fractional": [["O", 0.3976, 0.4387, 0.0414], ["O", 0.6821, 0.2277, 0.6196], ["O", 0.3692, 0.3922, 0.8323], ["O", 0.362, 0.2003, 0.0385], ["B", 0.5407, 0.2608, 0.2876], ["O", 0.1996, 0.0483, 0.0972], ["B", 0.4513, 0.2187, 0.0993], ["O", 0.0018, 0.2352, 0.6214], ["B", 0.6175, 0.0785, 0.3441], ["O", 0.5338, 0.4769, 0.8479], ["O", 0.5068, 0.6455, 0.0296], ["O", 0.0834, 0.3869, 0.3251], ["B", 0.7294, 0.8466, 0.918], ["O", 0.2594, 0.7865, 0.2637], ["B", 0.0393, 0.474, 0.3792], ["O", 0.1319, 0.7352, 0.5266], ["B", 0.8765, 0.4606, 0.0395], ["B", 0.9051, 0.7948, 0.9412], ["B", 0.4129, 0.2852, 0.6254], ["B", 0.9132, 0.6357, 0.5822], ["Ge", 0.1763, 0.0198, 0.7124], ["O", 0.7188, 0.0763, 0.3508], ["Ge", 0.8666, 0.3388, 0.4152], ["B", 0.7382, 0.1551, 0.6729], ["O", 0.223, 0.0364, 0.3497], ["B", 0.3211, 0.3207, 0.4377], ["Ge", 0.5817, 0.7632, 0.079], ["O", 0.9532, 0.7232, 0.01], ["B", 0.7974, 0.7117, 0.4542], ["O", 0.0694, 0.3517, 0.8901], ["O", 0.4097, 0.9978, 0.1962], ["B", 0.3742, 0.1202, 0.7467], ["O", 0.7225, 0.689, 0.5341], ["O", 0.7019, 0.386, 0.7498], ["O", 0.3876, 0.8522, 0.4029], ["O", 0.2647, 0.2262, 0.4057], ["Ge", 0.5192, 0.0802, 0.9314], ["B", 0.7027, 0.4887, 0.0511], ["O", 0.779, 0.7487, 0.346], ["O", 0.1117, 0.8692, 0.2107], ["O", 0.9711, 0.464, 0.0927], ["O", 0.7156, 0.9, 0.256], ["Ge", 0.0169, 0.4698, 0.9411], ["B", 0.4558, 0.9371, 0.1105], ["O", 0.7413, 0.9174, 0.8267], ["O", 0.5711, 0.3452, 0.3666], ["O", 0.1904, 0.9095, 0.6086], ["O", 0.8379, 0.6081, 0.6601], ["O", 0.2356, 0.4026, 0.9611], ["O", 0.7073, 0.5481, 0.9502], ["O", 0.0972, 0.566, 0.4194], ["B", 0.4653, 0.404, 0.7922], ["Ge", 0.0803, 0.7159, 0.9793], ["O", 0.0356, 0.081, 0.2433], ["O", 0.1755, 0.2146, 0.928], ["O", 0.4647, 0.5427, 0.2472], ["O", 0.9487, 0.8565, 0.8584], ["O", 0.3842, 0.0959, 0.4194], ["O", 0.0907, 0.5854, 0.9067], ["Ge", 0.9566, 0.096, 0.3632], ["Ge", 0.1403, 0.0098, 0.2284], ["B", 0.691, 0.0075, 0.8128], ["Ge", 0.1945, 0.3887, 0.2529], ["O", 0.6404, 0.051, 0.9066], ["Ge", 0.5019, 0.5203, 0.0967], ["O", 0.6683, 0.6155, 0.7148], ["B", 0.161, 0.3241, 0.9223], ["O", 0.8043, 0.7965, 0.967], ["O", 0.1551, 0.7077, 0.108], ["O", 0.487, 0.3417, 0.6945], ["O", 0.6144, 0.4608, 0.1082], ["O", 0.4625, 0.2731, 0.2092], ["O", 0.2952, 0.0536, 0.78], ["O", 0.5334, 0.1875, 0.0416], ["O", 0.8405, 0.1731, 0.6862], ["O", 0.9386, 0.4613, 0.3912], ["B", 0.7675, 0.9865, 0.3186], ["B", 0.1224, 0.8182, 0.6154], ["B", 0.3365, 0.4135, 0.9446], ["B", 0.1749, 0.7873, 0.1946], ["O", 0.8852, 0.4576, 0.9153], ["O", 0.4565, 0.966, 0.9944], ["O", 0.466, 0.1222, 0.8012], ["B", 0.2894, 0.1186, 0.3933], ["Ge", 0.3455, 0.5489, 0.2968], ["O", 0.6935, 0.0583, 0.707], ["B", 0.0505, 0.8681, 0.8148], ["O", 0.665, 0.4017, 0.5422], ["O", 0.2433, 0.5143, 0.1987], ["B", 0.9025, 0.2465, 0.6275], ["O", 0.6334, 0.8259, 0.9573], ["O", 0.6618, 0.719, 0.1876], ["O", 0.7889, 0.4572, 0.0994], ["B", 0.7435, 0.6374, 0.6365], ["Ge", 0.6598, 0.507, 0.8096], ["O", 0.8638, 0.3305, 0.5703], ["B", 0.0768, 0.6372, 0.5142], ["O", 0.338, 0.6635, 0.3893], ["O", 0.0218, 0.0776, 0.4945], ["Ge", 0.2344, 0.1804, 0.0581], ["O", 0.051, 0.808, 0.697], ["O", 0.9108, 0.223, 0.3474], ["O", 0.1444, 0.1382, 0.6421], ["O", 0.1239, 0.8213, 0.8945], ["B", 0.6618, 0.3643, 0.4246], ["O", 0.5572, 0.9942, 0.3868], ["O", 0.4993, 0.8478, 0.1491], ["O", 0.866, 0.9853, 0.3433], ["B", 0.7193, 0.789, 0.2648], ["O", 0.3877, 0.3407, 0.5262], ["O", 0.1938, 0.267, 0.1738], ["B", 0.6852, 0.34, 0.6369], ["B", 0.0553, 0.1489, 0.5883], ["O", 0.0824, 0.9851, 0.8082], ["O", 0.3647, 0.1885, 0.652], ["O", 0.7459, 0.3489, 0.3621], ["Ge", 0.4301, 0.979, 0.3497], ["O", 0.8934, 0.6938, 0.4833], ["O", 0.5785, 0.1623, 0.2899], ["O", 0.005, 0.601, 0.5938], ["O", 0.3, 0.4106, 0.3672], ["B", 0.325, 0.769, 0.3509]]}, "run_times": ["r²SCAN and HSE06 on the channel's crystal in our DFT code (4 atoms): 11 s on 16 vCPUs (Intel Xeon).", "melt, quench and vibrations of the glass with PET-MAD, 6 runs (122 atoms): 2,634 to 3,146 s each on 4 vCPUs (AMD EPYC).", "r²SCAN relaxation of the glass in our DFT code, 6 runs (122 atoms): 515 to 934 s each on 16 vCPUs (AMD EPYC, Intel Xeon).", "levels of the glass in our DFT code, once with HSE06 and twice with dielectric-dependent PBE0, 6 runs (122 atoms): 294 to 739 s each on 16 vCPUs (AMD EPYC, Intel Xeon).", "melt and quench of the insulator on the channel with PET-MAD, 10 runs (307 atoms): 1,270 to 3,228 s each on 16 vCPUs (AMD EPYC).", "r²SCAN relaxation of the stack in our DFT code, 10 runs (397 atoms): 506 to 1,417 s each on 16 vCPUs (Intel Xeon)."]}